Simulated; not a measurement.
{"formula": "K3InO3", "space_group": "P-1", "property": "electric field gradients and quadrupole couplings", "method": {"name": "r²SCAN", "program": "dft", "known_error": "In our tests on 74 crystals, 83 quadrupole couplings of various elements lay typically 10% from the measured ones, and within 25% four times in five, though small ones can be far off."}, "notes": ["The gradients are for atoms at rest. Vzz is the tensor's principal value of largest size. A coupling is the size of eQVzz/h, for the isotope's tabulated quadrupole moment Q (Stone, IAEA, INDC(NDS)-0833, 2021). A site's number counts its element's sites in the structure's order.", "Spin–orbit coupling is left out, which can move the gradients at and beside In. In our tests it moved some heavy elements' by next to nothing, and Bi's in Bi₂Se₃ by over half.", "The remaining notes are on the crystal's structure and ground state.", "The gap of an oxide of Zn, Cd, In or tetravalent Sn in r²SCAN is often half the real one."], "caution": "Some of these results are doubtful; see the notes after them.", "structure": {"cell": {"a": 6.532, "b": 6.68, "c": 7.203, "alpha": 65.39, "beta": 90.29, "gamma": 85.33}, "sites": [["K", "2i", 0.0651, 0.2602, 0.4396], ["K", "2i", 0.1417, 0.2685, 0.9748], ["K", "2i", 0.4342, 0.7644, 0.7517], ["In", "2i", 0.3658, 0.6778, 0.3197], ["O", "2i", 0.2478, 0.5819, 0.1104], ["O", "2i", 0.2568, 0.96, 0.3419], ["O", "2i", 0.3152, 0.4246, 0.62]], "relaxed_in": "r²SCAN", "starting_structure": "a calculated one from the Open Quantum Materials Database"}, "values": {"sites": {"K1": {"Vzz_1e21_V_per_m2": 3.17, "asymmetry": 0.71, "isotope": "39K", "quadrupole_coupling_size_MHz": 4.62, "highest_NQR_line_MHz": 2.5}, "K2": {"Vzz_1e21_V_per_m2": 2.99, "asymmetry": 0.91, "isotope": "39K", "quadrupole_coupling_size_MHz": 4.36, "highest_NQR_line_MHz": 2.46}, "K3": {"Vzz_1e21_V_per_m2": -2.86, "asymmetry": 0.51, "isotope": "39K", "quadrupole_coupling_size_MHz": 4.17, "highest_NQR_line_MHz": 2.17}, "In": {"Vzz_1e21_V_per_m2": 16.5, "asymmetry": 0.65, "Vzz_axis": "at 88° to its shortest bond (to O)", "isotope": "115In", "quadrupole_coupling_size_MHz": 308, "highest_NQR_line_MHz": 49.5}, "O1": {"Vzz_1e21_V_per_m2": 8.34, "asymmetry": 0.17, "isotope": "17O", "quadrupole_coupling_size_MHz": 5.16, "highest_NQR_line_MHz": 1.54}, "O2": {"Vzz_1e21_V_per_m2": 8.06, "asymmetry": 0.13, "isotope": "17O", "quadrupole_coupling_size_MHz": 4.99, "highest_NQR_line_MHz": 1.49}, "O3": {"Vzz_1e21_V_per_m2": -5.47, "asymmetry": 0.97, "isotope": "17O", "quadrupole_coupling_size_MHz": 3.39, "highest_NQR_line_MHz": 0.901}}}, "ground_state": {"method": "r²SCAN", "program": "dft", "energy_above_hull_meV_per_atom": 9, "magnetic_order": "none"}, "notes_on_the_results": {"notes": ["By Löwdin's projections, In's p orbital along the axis of Vzz holds 0.45 electrons, and the two across it 0.46 each on average. These counts move charge from anions to cations, so they compare only between sites with like neighbours, and to about 0.03 electron. In our tests an imbalance of under 0.2 electron followed the gradient poorly.", "Where the asymmetry is near 1, Vzz's sign and axis say little."]}, "run_times": {"this_property": ["r²SCAN single point with electric field gradients (14 atoms, 150 k-points): 13 s on 16 vCPUs (Intel Xeon).", "r²SCAN single point (14 atoms, 150 k-points): 19 s on 16 vCPUs (Intel Xeon).", "Together these used 8.5 vCPU-minutes."]}}